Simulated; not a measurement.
{"formula": "Cs2PuI2Cl2", "space_group": "I4/mmm", "property": "band gap", "method": {"name": "HSE06, without phonons or spin–orbit coupling", "program": "dft", "known_error": "We have no test on such magnets, and in our tests on four magnetic dioxides of actinides HSE06 missed the measured gap by 0.3 eV on average."}, "notes": ["HSE06 with spin–orbit coupling isn't set up here for magnets.", "Spin–orbit coupling, which is left out, splits a partly filled f shell, and may change this gap markedly.", "The remaining notes are on the crystal's structure and ground state.", "A partly filled 5f shell has several states in r²SCAN, and a calculation can end in one that is up to 0.1 eV per atom above the lowest, with another gap and another ranking of the magnetic orders. In our tests, r²SCAN's volumes for metals with moments on plutonium ran from 6% too small to 10% too large. In our tests, r²SCAN put plutonium's dihalides, Pu₂Cl₅ and Pu₂Br₅ 50 to 150 meV per atom below mixtures of the metal and the trihalide. That is doubtful, since a study of the phase diagram of Pu and PuCl₃ found no lower chloride (Los Alamos report LADC-5728).", "The ground state's moments on plutonium are the spins alone, without the orbital moments that spin–orbit coupling brings. The real moments on plutonium, and their order, may be quite different, and in many such metals they vanish.", "DFT can miss strong correlation in the 5f bands of plutonium, so the real states at the Fermi level may be quite different.", "Without a U, r²SCAN+rVV10 can turn an insulating oxide or halide with moments into a metal.", "r²SCAN+rVV10 can give a metal moments that are too large, or that the real one lacks, and can choose the wrong order."], "caution": "The crystal's structure or ground state is in some doubt; see the notes after the results.", "structure": {"cell": {"a": 5.587, "c": 18.953}, "sites": [["Cs", "4e", 0, 0, 0.3693], ["Pu", "2a", 0, 0, 0], ["I", "4e", 0, 0, 0.1688], ["Cl", "4c", 0, 0.5, 0]], "relaxed_in": "r²SCAN+rVV10", "starting_structure": "a calculated one from the Alexandria database"}, "values": {"band_gap_eV": 1.18, "gap_type": "direct", "valence_top_at": "Γ", "conduction_bottom_at": "Γ", "least_direct_gap_eV": 1.18, "band_gap_with_spin_orbit_eV": null}, "ground_state": {"method": "r²SCAN+rVV10", "program": "dft", "energy_above_hull_meV_per_atom": 38, "band_gap_eV": 0.0, "band_gap_with_spin_orbit_eV": 0.0, "magnetic_order": "ferromagnetic", "kind_of_order_is_decided_in_this_method": false}, "notes_on_the_results": {"notes": ["Both edges belong to the majority spin.", "The structure was relaxed as a metal's, since r²SCAN+rVV10 leaves it no gap.", "The remaining notes are on the crystal's structure and ground state.", "The magnetic order is undecided, since an order that lay near or below parallel spins in rougher runs has no final run on this structure.", "A distortion to a lower symmetry shifts atoms by up to 0.02 Å, which is averaged out in the structure that is given.", "Spin–orbit coupling takes the ground state's density of states at the Fermi level from 0.06 to 0.19 per eV per atom."]}, "run_times": {"this_property": ["HSE06 single point with band energies (7 atoms, 64 k-points, bands at 7 k-points, spin-polarised): 22 min on 16 vCPUs (Intel Xeon).", "HSE06 single point with band energies (7 atoms, 64 k-points, bands at 7 k-points, spin-polarised): 6.0 min on 32 vCPUs (Intel Xeon).", "PBEsol+U single point, 2 runs (7 atoms, 9 k-points, spin-polarised): 7 s each on 4 vCPUs.", "PBEsol+U search for the lowest filling of the orbitals (7 atoms, 9 k-points, spin-polarised, light settings): 46 s on 4 vCPUs (Intel Xeon).", "Together these used 9.2 vCPU-hours."]}}